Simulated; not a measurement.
{"formula": "Co2AlB2", "space_group": "P4/mbm", "property": "altermagnetism and spin splitting", "method": {"name": "r²SCAN", "program": "dft", "known_error": "Its classing of a given order agreed with a second analysis for all 137 antiferromagnets in our tests, so it is as sure as the calculated order and structure."}, "notes": ["The remaining notes are on the crystal's structure and ground state.", "r²SCAN puts the magnetic metals Cr, Fe and Co too low in energy beside many of their compounds, so one that has been made can seem unstable, most of all where that element is among its competing phases.", "r²SCAN can give a metal moments that are too large, or that the real one lacks, and can choose the wrong order."], "caution": "Some of these results are doubtful; see the notes after them.", "structure": {"cell": {"a": 5.719, "c": 2.63}, "sites": [["Co", "4g", 0.178, 0.678, 0], ["Al", "2b", 0, 0, 0.5], ["B", "4h", 0.3892, 0.8892, 0.5]], "relaxed_in": "r²SCAN", "starting_structure": "a calculated one from the Alexandria database"}, "values": {"is_altermagnet": false, "largest_spin_moment_within_a_sphere_μB": 0.63, "best_other_order_less_best_altermagnet_meV_per_magnetic_atom": -0.4}, "ground_state": {"method": "r²SCAN", "program": "dft", "energy_above_hull_meV_per_atom": 89, "magnetic_order": "antiferromagnetic", "kind_of_order_is_decided_in_this_method": false}, "notes_on_the_results": {"notes": ["In the calculated order, spins are parallel out to 2.88 Å, and opposed in half of the Co–Co pairs at 2.98 Å and in none at 3.90 Å. The real crystal's pattern can be another.", "It isn't an altermagnet, since a translation takes one spin's atoms to the other's, which makes the two spins' bands the same at every k-point. Of the orders that were searched, the best altermagnet lies within 4 meV per Co of it, which is too close to rank.", "The remaining notes are on the crystal's structure and ground state.", "Another structure of this formula, one built by analogy with a form of Fe₂AlB₂, in space group Cmmm, lies 21 meV per atom below the crystal.", "The magnetic order is undecided, since the lowest states are too close to rank with confidence.", "In its magnetic order, a distortion strains the crystal by up to 0.2% and shifts atoms by up to 0.02 Å, which is averaged out in the structure that is given."]}}